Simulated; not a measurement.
{"formula": "Ta6FeAs2", "space_group": "P-62m", "property": "magnetic ordering temperature, exchange couplings and magnons", "method": {"name": "r²SCAN linear response, with a classical Monte Carlo", "program": "The DFT code and UppASD 6.0.2"}, "notes": ["The spins are turned slightly, with all the electrons free to relax, and the energy is mapped on E = −Σ J e·e over pairs of unit vectors, so a positive J favours parallel spins.", "The Curie–Weiss temperature is much rougher than an ordering temperature, and can have the wrong sign where couplings compete.", "A coupling's neighbours are the number of such pairs that an atom of its first site has, on average.", "The values leave out spin–orbit coupling.", "The remaining notes are on the crystal's structure and ground state.", "r²SCAN puts the magnetic metals Cr, Fe and Co too low in energy beside many of their compounds, so one that has been made can seem unstable, most of all where that element is among its competing phases."], "caution": "Some of these results are doubtful; see the notes after them.", "structure": {"cell": {"a": 7.052, "c": 3.414}, "sites": [["Ta", "3f", 0.4086, 0, 0], ["Ta", "3g", 0.7516, 0, 0.5], ["Fe", "1a", 0, 0, 0], ["As", "2d", "1/3", "2/3", 0.5]], "relaxed_in": "r²SCAN", "starting_structure": "a calculated one from the Alexandria database"}, "values": {"neel_temperature_K": 44, "mean_field_temperature_K": 65, "curie_weiss_temperature_K": -89, "model_keeps_the_order": true, "magnon_bandwidth_meV": 109, "mean_spins_with_what_they_induce_μB": {"Fe": 0.35}, "chief_couplings": [{"pair": "Fe–Fe", "distance_Å": 3.41, "neighbours": 2, "spins": "opposed", "J_meV": -5.78}, {"pair": "Fe–Fe", "distance_Å": 6.83, "neighbours": 2, "spins": "parallel", "J_meV": -0.54}, {"pair": "Fe–Fe", "distance_Å": 7.05, "neighbours": 6, "spins": "parallel", "J_meV": -0.6}, {"pair": "Fe–Fe", "distance_Å": 7.84, "neighbours": 12, "spins": "opposed", "J_meV": -0.82}, {"pair": "Fe–Fe", "distance_Å": 9.82, "neighbours": 12, "spins": "parallel", "J_meV": 0.07}, {"pair": "Fe–Fe", "distance_Å": 10.24, "neighbours": 2, "spins": "opposed", "J_meV": 0.54}]}, "ground_state": {"method": "r²SCAN", "program": "dft", "energy_above_hull_meV_per_atom": 76, "magnetic_order": "antiferromagnetic", "kind_of_order_is_decided_in_this_method": false}, "notes_on_the_results": {"notes": ["The state that began with all its spins parallel has lost its moments, and lies 0.99 meV per spin above this order in r²SCAN, which is far less than parallel spins do in the model. So its spins don't follow the model, and none of these values can be relied on.", "In this calculation it is a metal.", "All of one atom's couplings add up to: Fe +16.8 meV. In such a sum each counts as positive where it favours this order. The model fades them out between 12 and 24 Å, and each sum is of the faded ones, though the chief couplings are given whole. In the model, parallel spins lie 20 meV per spin above this order, with the structure held.", "In the model this order is stable against every small turn, so no spiral, canting or other order lies lower.", "Moments this small change their size as they turn, which the model leaves out, so the temperatures may be wrong by a factor of two or more. Couplings that oppose this order cancel 30% of those that favour it. The Monte Carlo's figure is sensitive to errors in that share.", "The magnons are from linear spin-wave theory without anisotropy, and long waves travel at 61 km/s in the fastest direction and 46 in the slowest. But the long waves depend too much on distant couplings for that to be given as a value. The higher magnons would be broadened by the electrons' spin flips. The model holds these small moments at a fixed size, so its magnons may be far off.", "The response is on a k-mesh of 392 points, with a smearing of 0.1 eV.", "A metal's distant couplings converge slowly. In our test on 142 metals of up to 16 atoms, by the force theorem, a k-mesh 1.5 times as fine, with the couplings faded out by 36 Å, changed the mean-field temperature by a median 1%. It changed those stiffnesses and magnon speeds that we would give as values by a median 3%, and one in ten by over 14%, and it reversed the order's stability against small turns in 9 of the metals.", "The remaining notes are on the crystal's structure and ground state.", "The magnetic order is undecided, since the lowest states are too close to rank with confidence. DFT often gives a metal weak moments that the real one lacks, so this one's may not be real."]}, "run_times": {"this_property": ["r²SCAN single point (18 atoms, 4×4×4 k-mesh, spin-polarised, light settings): 32 s on 4 vCPUs (Intel Xeon).", "r²SCAN single point with exchange couplings (18 atoms, 392 k-points, spin-polarised): 19 min on 16 vCPUs (Intel Xeon).", "UppASD, classical Heisenberg Monte Carlo temperature scan with the model's ground state and spin waves (2 spins and 386 couplings per cell, supercells of some thousands of spins): 3.7 min on 2 vCPUs (AMD EPYC).", "Together these used 5.1 vCPU-hours."]}}